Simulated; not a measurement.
{"material": "amorphous SiO₂/largely crystalline HfO₂ with an oxide layer of 50% Ce and 50% Dy", "family": "dipole layers between amorphous silica and largely crystalline hafnia", "design": {"dopant": "Ce", "codopant": "Dy", "share": 50}, "added_cations_1e14_per_cm2": {"Ce": 3.63, "Dy": 3.63}, "method": "Learned potentials made this structure. NEP89 quenched the two films, and PET-MAD relaxed them, and then, with every mass set to 25 u, melted the middle of the stack at 5000 K, held it at 3200 K for 4.5 ps, cooled it to 1400 K in 9 ps and then to 100 K, and relaxed it. r²SCAN in our DFT code at 500 eV (PAW, Γ point, dipole correction) then relaxed it for up to 12 steps, towards 0.12 eV/Å. Atoms tagged 0 stayed where the potentials put them, and those tagged 2 moved as one body. The undoped stacks' and crystalline oxides' values were calculated beforehand in our DFT code, with the same PAW files. A threshold shift is the vacuum step of a blank, which is the same stack with a layer of HfO₂, less this stack's. The learned potential is poor for open 4f shells, so it melted Y in place of Dy, and only the DFT relaxation tells the two apart. There Dy is trivalent, with its 4f electrons held in the core, so their levels are left out of the gap.", "check_against_measurements": "This method missed its check: for six elements, differences between mean shifts were 0.32 V off, where 0.25 was allowed and predicting no change gives 0.44. That supports a large change's direction, and not its size. The other quantities are unchecked. No measured shift was compared for Ce. Measured with Dy alone, in other stacks: about −0.25 V from a 1 nm cap, of which an unknown share reached the interface (Van Elshocht et al., Journal of Vacuum Science and Technology B 27, 209, 2009).", "limits": "There is no silicon channel, gate metal or fixed charge, and the layer was put at the interface by hand. The potentials have no explicit long-range electrostatics. PET-MAD's energies favour large dipoles more than r²SCAN's do, so it probably exaggerates differences between layers. The slab's free faces can set its gap. The melt's height is fixed by an assumed volume for each oxide, which the added thickness mostly repeats.", "note": "This is one small glass. Its step scatters from glass to glass by 0.6 to 1.2 V, depending on the layer, so only the mean of many is a prediction. A state's shares are as our DFT code divides it among the atoms, and another division would give other shares.", "caution": "Some of these results are doubtful; see the notes after them.", "zero_of_the_shifts": "The blank only adds HfO₂ to HfO₂, which should shift nothing, yet its vacuum step lies 0.26 ± 0.05 V from that of the stack with no layer, for an unknown cause. So the zero of these shifts is unsure by about that much, and those from the blank were mostly more negative than the measured ones.", "threshold_shift_of_all_cells_V": {"mean": -0.493, "standard_error": 0.064, "cells": 121, "mean_from_the_stack_with_no_layer": -0.224}, "r2SCAN": {"vacuum_step_hafnia_less_silica_eV": -0.869, "slab_gap_eV": 1.202, "highest_filled_state_shares": {"O": 0.95, "Si": 0.0, "Hf": 0.04, "Ce": 0.0, "Dy": 0.0}, "lowest_empty_state_shares": {"O": 0.03, "Si": 0.0, "Hf": 0.0, "Ce": 0.96, "Dy": 0.0}, "threshold_shift_V": 0.101, "largest_force_left_eV_per_angstrom": 0.117, "dopants": {"Ce": {"effective_coordination_number": 4.61, "oxygen_bond_angstrom": 2.209, "share_of_its_oxygens_on_Si": 0.38, "share_of_its_oxygens_on_Hf": 0.5}, "Dy": {"effective_coordination_number": 5.68, "oxygen_bond_angstrom": 2.284, "share_of_its_oxygens_on_Si": 0.43, "share_of_its_oxygens_on_Hf": 0.43}}, "Si_O_Si_bridges": 41, "oxygens_on_one_Si": 14, "O_O_bonds": 0}, "structure_from_the_learned_potentials": {"cell_angstrom": [10.5, 10.5, 29.0], "elements": "O Si Si O O Si Si O O Si O O O O O O Si Si O O O O O Si O O O O O Si O O Si Si Si O O O O O Si O Si O O Si O Si O O O O O O Si Si Si O Si O Si O O O O O Si Si Si O O O O O Hf O O O O O Hf O Hf O Hf O O O O Hf O O O O O Hf O Hf Hf O Hf O O Hf Hf O O O O Hf O O Hf O O Hf Hf O Hf Hf O Hf Hf O O O Hf O O O O Hf O Hf O O Hf Hf O O O O O O O Ce Ce Dy O Dy O O O Ce Dy Ce O O O O O O O O O Dy", "tags": "1000100101101101111100110000111110100111001011001001100111001011001001112222122121212212112222211222212112121122122112121111112121122112221111111111111111111111111111", "positions_angstrom": [[5.34, 4.9, 16.362], [0.858, 0.258, 6.587], [0.683, 7.931, 6.239], [0.767, 7.976, 7.869], [7.283, 3.195, 13.474], [5.648, 7.048, 6.494], [1.409, 3.101, 6.652], [5.958, 5.13, 12.062], [6.904, 7.275, 5.441], [4.166, 1.522, 11.482], [10.038, 9.541, 9.877], [8.52, 2.298, 8.114], [5.024, 7.564, 12.338], [5.125, 0.148, 11.341], [2.857, 6.079, 7.959], [3.094, 3.488, 17.934], [1.364, 7.41, 10.998], [5.944, 3.691, 12.8], [10.351, 7.016, 10.526], [1.935, 8.646, 10.086], [10.346, 3.455, 6.394], [1.143, 9.414, 5.705], [5.2, 2.72, 11.718], [9.503, 9.779, 11.458], [4.306, 6.373, 5.838], [8.108, 4.556, 6.893], [7.948, 8.412, 7.526], [8.141, 2.042, 5.641], [10.478, 0.335, 12.13], [7.735, 2.627, 9.475], [9.3, 5.006, 11.507], [2.384, 6.176, 10.672], [5.841, 6.574, 11.346], [8.178, 8.204, 5.905], [6.594, 0.062, 10.587], [1.36, 10.481, 8.11], [1.685, 6.778, 5.711], [3.087, 1.772, 10.275], [6.369, 9.368, 9.52], [1.609, 7.701, 12.556], [8.206, 0.493, 6.195], [6.148, 6.028, 7.642], [9.992, 3.514, 11.452], [6.993, 0.261, 7.29], [0.978, 3.426, 10.708], [2.291, 8.817, 15.614], [1.627, 2.932, 8.239], [8.802, 3.104, 6.718], [7.445, 6.934, 11.034], [5.395, 8.51, 7.223], [6.852, 3.969, 9.144], [8.564, 1.558, 16.004], [4.894, 6.372, 9.975], [9.749, 0.4, 6.709], [2.838, 5.842, 6.365], [2.237, 3.058, 9.724], [8.889, 6.271, 10.562], [8.865, 2.688, 10.622], [6.639, 9.308, 7.958], [1.596, 1.596, 6.019], [4.525, 3.749, 15.548], [2.412, 4.269, 6.079], [9.423, 8.498, 12.506], [6.689, 1.466, 9.814], [9.667, 7.594, 5.716], [8.064, 9.692, 5.2], [3.456, 5.769, 9.485], [0.899, 9.18, 8.96], [7.376, 5.182, 8.21], [8.578, 5.912, 9.011], [7.92, 10.272, 11.423], [3.418, 4.166, 9.65], [4.439, 6.739, 21.988], [4.109, 8.488, 23.799], [2.96, 10.239, 23.374], [6.917, 4.989, 23.753], [3.027, 8.708, 19.565], [9.362, 8.492, 23.797], [6.96, 10.242, 21.794], [3.299, 1.094, 12.754], [0.296, 1.489, 22.267], [8.475, 8.359, 15.67], [5.553, 4.988, 22.275], [8.284, 8.504, 19.665], [2.963, 3.238, 23.371], [1.665, 4.994, 23.75], [8.376, 5.783, 14.673], [6.966, 6.733, 21.792], [5.777, 1.468, 20.103], [7.054, 10.209, 19.605], [4.436, 3.239, 21.98], [4.435, 10.242, 21.989], [9.687, 6.742, 21.984], [1.664, 1.489, 23.74], [9.361, 4.994, 23.8], [1.612, 10.258, 19.656], [3.371, 6.681, 18.077], [8.216, 6.739, 23.377], [5.551, 1.491, 22.278], [9.359, 1.485, 23.795], [8.214, 3.24, 23.382], [5.738, 3.308, 18.372], [1.711, 3.243, 21.787], [1.881, 3.195, 19.708], [4.532, 5.046, 18.545], [6.966, 3.24, 21.795], [3.001, 1.311, 19.312], [9.687, 3.243, 21.991], [0.635, 1.522, 20.242], [1.44, 3.676, 16.436], [9.68, 10.239, 21.978], [6.92, 8.489, 23.745], [9.768, 4.974, 18.431], [1.711, 10.236, 21.786], [1.715, 6.739, 21.787], [7.237, 3.25, 19.702], [7.263, 6.78, 19.71], [4.105, 1.494, 23.799], [4.519, 8.411, 18.15], [2.963, 6.738, 23.375], [3.062, 4.991, 19.962], [4.597, 1.708, 18.187], [1.962, 6.827, 19.632], [5.806, 5.032, 20.178], [0.537, 4.848, 20.106], [0.518, 3.052, 18.18], [0.302, 4.993, 22.272], [5.805, 8.379, 16.34], [1.668, 8.491, 23.744], [4.643, 2.238, 16.136], [0.564, 8.501, 20.113], [8.214, 10.238, 23.376], [6.917, 1.493, 23.754], [9.39, 1.47, 17.891], [0.339, 10.46, 18.073], [4.107, 4.985, 23.794], [0.3, 8.493, 22.269], [5.549, 8.49, 22.275], [0.718, 2.272, 15.372], [8.479, 3.377, 18.034], [8.343, 5.034, 19.954], [0.777, 8.229, 15.83], [8.298, 1.429, 19.637], [4.796, 3.928, 13.943], [5.742, 8.545, 20.032], [6.963, 6.627, 16.106], [9.955, 7.318, 14.195], [4.157, 9.446, 13.29], [5.866, 6.696, 18.237], [1.241, 1.225, 13.52], [10.252, 3.024, 12.956], [0.56, 6.618, 18.248], [3.271, 7.724, 14.774], [7.032, 10.288, 15.827], [9.79, 8.443, 17.858], [2.877, 5.98, 13.544], [10.301, 4.736, 16.356], [3.002, 4.396, 15.404], [5.55, 10.408, 18.021], [5.875, 10.271, 14.22], [3.092, 9.27, 16.936], [1.02, 5.586, 13.965], [2.256, 10.011, 14.511], [8.178, 10.212, 17.788], [8.427, 6.507, 17.847], [9.029, 3.458, 14.76]]}, "structure_after_r2SCAN": {"cell_angstrom": [10.5, 10.5, 29.0], "elements": "O Si Si O O Si Si O O Si O O O O O O Si Si O O O O O Si O O O O O Si O O Si Si Si O O O O O Si O Si O O Si O Si O O O O O O Si Si Si O Si O Si O O O O O Si Si Si O O O O O Hf O O O O O Hf O Hf O Hf O O O O Hf O O O O O Hf O Hf Hf O Hf O O Hf Hf O O O O Hf O O Hf O O Hf Hf O Hf Hf O Hf Hf O O O Hf O O O O Hf O Hf O O Hf Hf O O O O O O O Ce Ce Dy O Dy O O O Ce Dy Ce O O O O O O O O O Dy", "tags": "1000100101101101111100110000111110100111001011001001100111001011001001112222122121212212112222211222212112121122122112121111112121122112221111111111111111111111111111", "positions_angstrom": [[5.115, 5.04, 16.251], [0.858, 0.258, 6.587], [0.683, 7.931, 6.239], [0.767, 7.976, 7.869], [7.183, 3.231, 13.437], [5.648, 7.048, 6.494], [1.409, 3.101, 6.652], [5.936, 5.125, 11.955], [6.904, 7.275, 5.441], [4.124, 1.509, 11.44], [10.036, 9.566, 9.858], [8.52, 2.298, 8.114], [4.964, 7.55, 12.342], [5.088, 0.147, 11.301], [2.857, 6.079, 7.959], [2.873, 3.631, 17.811], [1.333, 7.43, 10.983], [5.862, 3.724, 12.738], [10.319, 7.057, 10.522], [1.935, 8.656, 10.082], [10.346, 3.455, 6.394], [1.143, 9.414, 5.705], [5.13, 2.721, 11.69], [9.483, 9.816, 11.425], [4.306, 6.373, 5.838], [8.108, 4.556, 6.893], [7.948, 8.412, 7.526], [8.141, 2.042, 5.641], [10.458, 0.361, 12.115], [7.723, 2.63, 9.464], [9.281, 5.035, 11.473], [2.332, 6.184, 10.655], [5.796, 6.598, 11.321], [8.178, 8.204, 5.905], [6.571, 0.082, 10.568], [1.36, 10.481, 8.11], [1.685, 6.778, 5.711], [3.072, 1.765, 10.221], [6.371, 9.372, 9.517], [1.603, 7.752, 12.531], [8.206, 0.493, 6.195], [6.148, 6.028, 7.642], [9.962, 3.54, 11.426], [6.993, 0.261, 7.29], [0.965, 3.43, 10.712], [2.147, 8.899, 15.554], [1.627, 2.932, 8.239], [8.802, 3.104, 6.718], [7.402, 6.966, 11.026], [5.395, 8.51, 7.223], [6.852, 3.969, 9.144], [8.417, 1.685, 15.944], [4.844, 6.425, 9.955], [9.749, 0.4, 6.709], [2.838, 5.842, 6.365], [2.224, 3.064, 9.719], [8.854, 6.313, 10.555], [8.85, 2.697, 10.607], [6.639, 9.308, 7.958], [1.596, 1.596, 6.019], [4.376, 3.839, 15.444], [2.412, 4.269, 6.079], [9.365, 8.523, 12.441], [6.663, 1.48, 9.792], [9.667, 7.594, 5.716], [8.064, 9.692, 5.2], [3.424, 5.78, 9.485], [0.899, 9.18, 8.96], [7.376, 5.182, 8.21], [8.558, 5.937, 9.009], [7.911, 10.329, 11.387], [3.399, 4.181, 9.68], [4.176, 6.889, 21.868], [3.846, 8.638, 23.679], [2.697, 10.389, 23.253], [6.655, 5.139, 23.633], [2.798, 8.854, 19.453], [9.099, 8.642, 23.676], [6.697, 10.392, 21.674], [3.237, 1.092, 12.701], [0.034, 1.639, 22.147], [8.312, 8.458, 15.564], [5.29, 5.138, 22.155], [8.039, 8.641, 19.582], [2.7, 3.389, 23.251], [1.402, 5.144, 23.629], [8.208, 5.895, 14.59], [6.703, 6.883, 21.672], [5.52, 1.609, 19.976], [6.827, 10.361, 19.508], [4.173, 3.389, 21.86], [4.172, 10.392, 21.869], [9.424, 6.893, 21.864], [1.401, 1.639, 23.619], [9.098, 5.144, 23.68], [1.399, 10.416, 19.549], [3.148, 6.832, 17.962], [7.953, 6.889, 23.256], [5.288, 1.641, 22.158], [9.096, 1.635, 23.675], [7.952, 3.39, 23.262], [5.505, 3.449, 18.264], [1.448, 3.393, 21.667], [1.641, 3.335, 19.602], [4.29, 5.182, 18.434], [6.704, 3.39, 21.675], [2.762, 1.467, 19.201], [9.424, 3.393, 21.871], [0.371, 1.672, 20.104], [1.246, 3.826, 16.338], [9.418, 10.389, 21.858], [6.657, 8.639, 23.625], [9.54, 5.107, 18.337], [1.448, 10.386, 21.666], [1.452, 6.889, 21.667], [6.999, 3.403, 19.594], [7.017, 6.912, 19.609], [3.842, 1.644, 23.679], [4.324, 8.539, 18.059], [2.7, 6.888, 23.254], [2.813, 5.139, 19.843], [4.381, 1.831, 18.101], [1.741, 6.984, 19.522], [5.56, 5.185, 20.059], [0.282, 4.968, 19.993], [0.3, 3.198, 18.062], [0.039, 5.143, 22.152], [5.637, 8.507, 16.256], [1.405, 8.641, 23.624], [4.499, 2.344, 16.037], [0.313, 8.656, 19.954], [7.951, 10.388, 23.255], [6.654, 1.643, 23.634], [9.204, 1.609, 17.838], [0.153, 10.599, 17.956], [3.844, 5.135, 23.674], [0.038, 8.643, 22.148], [5.286, 8.64, 22.155], [0.58, 2.372, 15.328], [8.256, 3.515, 17.941], [8.105, 5.183, 19.853], [0.642, 8.313, 15.77], [8.048, 1.576, 19.55], [4.704, 4.033, 13.853], [5.5, 8.687, 19.904], [6.775, 6.748, 16.028], [9.79, 7.381, 14.21], [4.052, 9.461, 13.235], [5.641, 6.812, 18.115], [1.188, 1.316, 13.491], [10.183, 3.058, 12.933], [0.348, 6.739, 18.143], [3.143, 7.778, 14.766], [6.875, 10.406, 15.768], [9.583, 8.591, 17.87], [2.758, 6.047, 13.517], [10.082, 4.857, 16.243], [2.834, 4.422, 15.241], [5.368, 10.558, 17.893], [5.754, 10.332, 14.121], [2.923, 9.431, 16.856], [0.885, 5.665, 13.936], [2.135, 10.055, 14.419], [8.001, 10.349, 17.716], [8.211, 6.657, 17.758], [8.915, 3.528, 14.699]]}, "notes_on_the_results": {"known_limit": "Where our DFT code holds a lanthanide's 4f shell in the core, it uses pslibrary's PAW files with an added f projector. That projector was set by agreement with VASP, so a repeat in VASP isn't wholly independent. "}, "run_times": ["melt and quench of 2 cells with the learned potential PET-MAD, 64 runs (166 atoms): 2,069 to 6,482 s each on 4 vCPUs (AMD EPYC, Intel Xeon).", "r²SCAN relaxation in our DFT code, 128 runs (166 atoms): 449 to 12,205 s each on 16 vCPUs (AMD EPYC, Intel Xeon).", "HSE06 single point in our DFT code, 3 runs (166 atoms): 586 to 864 s each on 16 vCPUs (AMD EPYC, Intel Xeon)."]}